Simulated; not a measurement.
{"formula": "CoPt5P", "space_group": "P4/mmm", "property": "altermagnetism and spin splitting", "method": {"name": "r²SCAN", "program": "dft", "known_error": "Its classing of a given order agreed with a second analysis for all 137 antiferromagnets in our tests, so it is as sure as the calculated order and structure."}, "notes": ["In the calculated order, spins are opposed in half of the Co–Co pairs at 3.88 Å and in all at 5.49 Å. The real crystal's pattern can be another.", "The values leave out spin–orbit coupling.", "The remaining notes are on the crystal's structure and ground state.", "r²SCAN can give a metal moments that are too large, or that the real one lacks, and can choose the wrong order."], "values": {"is_altermagnet": false, "largest_spin_moment_within_a_sphere_μB": 2.43}, "structure": {"cell": {"a": 3.88, "c": 6.923}, "sites": [["Co", "1a", 0, 0, 0], ["Pt", "1c", 0.5, 0.5, 0], ["Pt", "4i", 0, 0.5, 0.2885], ["P", "1d", 0.5, 0.5, 0.5]], "relaxed_in": "r²SCAN", "starting_structure": "a calculated one from the Alexandria database"}, "ground_state": {"method": "r²SCAN", "program": "dft", "energy_above_hull_meV_per_atom": 0, "magnetic_order": "antiferromagnetic"}, "notes_on_the_results": {"notes": ["It isn't an altermagnet, since a translation takes one spin's atoms to the other's, which makes the two spins' bands the same at every k-point. None of the orders that were searched is one."]}}